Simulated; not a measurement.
{"formula": "In0.117Al0.883N", "space_group": "P6_3mc", "property": "random alloy", "of": {"alloy": "In1-xAlxN", "x": 0.883}, "method": {"name": "r²SCAN on a special quasirandom cell of 120 atoms, at 0 K and without the entropy of mixing; the gap is HSE06's without spin–orbit coupling, self-consistent on one k-point, plus what a dense mesh adds in the end members, and with degenerate band edges averaged", "program": "The DFT code, and icet 4.0 for the arrangement", "known_error": "In our tests on 14 alloys of tetrahedral semiconductors, the gap (with spin–orbit coupling, where that was calculated) was on average 0.2 eV narrower than the measured one (mostly at low temperature); and two nitrides' bowing was on average 0.4 eV too small."}, "notes": ["The distances are means over each shared site's 4 nearest atoms.", "The formation energy is relative to fcc Al, tetragonal In and N₂ molecules.", "Our list of phases has no other structure of this formula, so none was compared."], "values": {"band_gap_eV": 4.48, "band_gap_with_spin_orbit_eV": 4.48, "gap_type": "direct", "valence_top_at": "Γ", "conduction_bottom_at": "Γ", "bowing_at_this_x_eV": 5.29, "end_members_gaps_in_this_structure_eV": {"InN": 0.67, "AlN": 5.6}, "mixing_energy_meV_per_atom": 29.4, "interaction_parameter_eV_per_shared_site": 0.572, "formation_energy_eV_per_atom": -1.423, "density_g_per_cm3": 3.89, "volume_Å3_per_atom": 10.93, "volume_above_vegards_law_percent": -0.1, "mean_nearest_neighbour_distances_Å": {"In–N": 2.11, "Al–N": 1.9}}, "structure": {"cell": {"a": 3.155, "c": 5.071}, "sites": [[{"In": 0.117, "Al": 0.883}, "2b", "1/3", "2/3", 0], ["N", "2b", "1/3", "2/3", 0.3807]], "relaxed_in": "r²SCAN", "starting_structure": "one between the relaxed InN and AlN, both begun in the structure of InN, which is a measured one from the Crystallography Open Database"}, "ground_state": {"method": "r²SCAN", "program": "dft", "energy_above_hull_meV_per_atom": 29}, "notes_on_the_results": {"notes": ["The structure is the supercell's average, in InN's symmetry, and the atoms lie up to 0.27 Å from its sites. A learned potential took the relaxation's first steps, and DFT finished it."]}, "run_times": {"this_property": ["r²SCAN single point, 7 runs (4 atoms): from 1 s (1,152 k-points) to 6 s (196 k-points, spin-polarised) on 4 vCPUs, summing to 22 s.", "r²SCAN relaxation, 2 runs (4 atoms, 4 steps): 2 s (320 k-points) and 13 s (847 k-points) on 4 vCPUs.", "r²SCAN relaxation, 2 runs: 10 s (4 atoms, 4,332 k-points, 2 steps) and 4.2 min (120 atoms, 2×2×2 k-mesh, 4 steps) on 16 vCPUs (Intel Xeon).", "r²SCAN single point with band energies, 6 runs (4 atoms): from 1 s (320 k-points, bands at 3 k-points) to 9 s (847 k-points, bands at 300 k-points) on 4 vCPUs, summing to 19 s.", "r²SCAN single point with band energies (120 atoms, 1 k-point, bands at 1 k-point): 31 s on 16 vCPUs (Intel Xeon).", "The learned potential PET-MAD, first guess at the structure, which DFT may not use (4 atoms): 12 s on 4 vCPUs (Intel Xeon).", "The learned potential PET-MAD, relaxations of the shaken end members, with the choice of their supercell (120 atoms): 31 s on 4 vCPUs (Intel Xeon).", "HSE06 single point with band energies, 4 runs (4 atoms, bands at 1 k-point): from 3 s (144 k-points) to 13 s (30 k-points) on 16 vCPUs (AMD EPYC), summing to 34 s.", "icet and the learned potential PET-MAD, search for a special quasirandom structure, and its relaxation to start DFT from (120 atoms): 34 s on 4 vCPUs (Intel Xeon).", "r²SCAN+SOC single point with band energies, 2 runs (4 atoms, 30 k-points, bands at 1 k-point): 2 to 6 s each on 4 vCPUs (AMD EPYC).", "HSE06 single point with unfolded bands (120 atoms, 1 k-point, bands at 1 k-point): 4.7 min on 16 vCPUs (AMD EPYC).", "Together these used 2.9 vCPU-hours.", "Its runs, timed or not, include those on its pure end members."]}}